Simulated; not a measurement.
{"property": "hyperfine couplings of a paramagnetic defect, as ESR and ENDOR would see them", "host": "bixbyite Y₂O₃", "formula": "Y2O3", "defect": "Al on a site of Y next to Zr on a site of Y", "symbol": "Al_Y–Zr_Y", "charge": 0, "spin_S": "1/2", "lies_on": "site 1 of Y's 2 kinds (6 O at a mean 2.28 Å in the crystal) and site 2 of Y's 2 kinds (6 O at a mean 2.28 Å in the crystal)", "method": "Every coupling is calculated by DFT, and not measured, in the plane-wave PAW program VASP 6.6.1 (a patched build), with the tensors as in Szász, Hornos, Marsman and Gali (Phys. Rev. B 88, 075202). Each is under its method's name: the screened hybrid HSE06; DD-PBE0, an unscreened hybrid with a share of 1/ε∞ = 0.267 of exact exchange (with ε∞ from r²SCAN in our DFT code); the meta-GGA r²SCAN; or the GGA PBEsol. With less exact exchange a trapped carrier tends to spread further. The cell has 160 sites, on r²SCAN's lattice from our DFT code, with the Γ point alone, a cutoff of 400 eV and the PAW files Al_GW, O, Y_sv and Zr_sv_GW. The starting structure and the spin came from an earlier search over sites, shapes and spins, in r²SCAN and HSE06 in our DFT code. HSE06 relaxed it at that spin, aiming at forces under 0.05 eV/Å. Each method was then made self-consistent at that one structure and spin, from HSE06's orbitals. The contact term includes VASP's perturbative term for the core's polarisation at O, which VASP finds with a GGA's potential in every method. It leaves out the frozen core's polarisation at Al, Y and Zr. The calculation is scalar-relativistic, with no spin–orbit coupling, and so has no g shift and no orbital term. It has no vibrations either. Nuclear spins, moments and abundances are from EasySpin's table, after Stone (IAEA INDC(NDS)-0658 and 0650).", "lab_check": "Couplings of a host's own d metal, or of a guest like it, with spin in its d shell are hardly checked, and may be as poor as those of other transition metals. For transition-metal guests' own nuclei, the method missed its check against 28 measured couplings: HSE06's median error in a coupling's size was 39%, with 8 within 30%. DD-PBE0's was 39%, r²SCAN's 51% and PBEsol's 48%. Even the 16 d³ and d⁵ ions of V to Fe, which have little orbital moment, were all too small in size in HSE06, by 30 to 57%. The 5 d⁷ and d⁸ ions of Co, Ni and Cu, whose orbital term is left out, were all too large, by 15 to 216%. For nuclei other than transition-metal guests' own, the method passed its check against 73 measured couplings of 45 centres: HSE06's median error in a coupling's size was 7%, with 65 within 30%. DD-PBE0's was 7%, r²SCAN's 10% and PBEsol's 19%. HSE06's median error in 16 measured quadrupole couplings' sizes was 8%, and 58 of 71 centres had the point group of their source's model. Signs weren't checked, and many of the measured values were read from abstracts or from others' tables. Another 8 measured centres have no finished calculation.", "known_error": "In tests in HSE06 on a few centres, the largest coupling of the atom with the most spin changed by up to 7% in a cell twice as large (5 centres, in SiC, AlN, Si₃N₄ and HfO₂), by up to 3% with a higher cutoff and finer grids (9 centres), and by under 1% when relaxed further (10). In the first two of those tests, weaker couplings changed by up to 11% and 6%. All of those were at the Γ point. For five more centres in smaller cells of InGaZnO₄, In₂O₃ and ZnO, three of them at a mean-value point, the higher cutoff and finer grids changed none by over 4%. In narrower gaps the spin reaches further, and the errors are larger: for Se⁺ in Si, in PBEsol, 512 sites on a mesh changed the nearest Si's coupling by about 20%, and a weaker one by over a factor of two. Each PAW file was tested on a few small radicals or free ions, against all-electron X2C in PySCF in the same functional, with the coupling's operator by our own code. Each isotope below has VASP's error in a for the worst test with s-like spin, and for the worst with pure p or d spin, whose a comes from polarisation alone, where there was such a test. Those errors are percentages of the all-electron HSE06 value, and a positive one lies on the side away from zero. With p or d spin, much of r²SCAN's and PBEsol's difference from HSE06 in a is this error in the core's treatment, so b and the atoms' spins compare the functionals more fairly. The field gradients weren't tested in that way. Quadrupole couplings of B, Zn, Ga, Ge and In may be somewhat off. Searching 61 defects again, with three times the random moves, found a lower state at 7 of their 183 stable charges (4%).", "definitions": "Couplings are for H = S·A·I, with the state's whole spin S, and include the sign of the isotope's magnetic moment. The isotropic part a is the contact term. The axial part b is half of the dipolar principal value of largest size, so an axial tensor has a + 2b along its axis and a − b across it. At g = 2, 28.0 MHz splits a line by 1 mT. Vzz is the electric field gradient's principal value of largest size, and η is |Vxx − Vyy|/|Vzz|. In the methods other than HSE06, b and Vzz are from the principal values whose axes lie nearest to HSE06's. An atom's spin is the net spin, in electrons, of all the space that is nearer to it than to any other atom, so a vacancy's is shared among its neighbours. The parts by angular momentum are those within its PAW sphere, which misses much of a diffuse orbital and can take in some of a neighbour's. Places are in Å from the defect's middle. They and the axes are in the Cartesian frame of the primitive cell below. A small v is a vacancy.", "notes": ["Spin lies in the d shell of Y. Except in high-spin d⁵ and octahedral d³, the missing orbital term can change its couplings by up to a factor of three, or even their sign.", "The quadrupole coupling of Al may be somewhat too small, through its PAW file.", "A small a of Zr is rough, and wasn't used in finding the point group. The couplings were calculated with VASP's fine grid doubled. "], "structure_in_HSE06": {"in_words": "One Zr lies on a 6-fold site of Y, with 6 O at 2.01 to 2.23 Å. One Al lies 0.51 Å from a 6-fold site of Y, with 4 O at 1.82 to 1.86 Å. Those two atoms are 4.02 Å apart.", "atoms_as_element_x_y_z_spin": ["Zr 1.33 -0.01 -1.50 0.00", "Al -1.33 0.01 1.50 0.01", "O -2.45 -1.27 2.15 0.00", "O 0.16 -0.72 2.28 0.05", "O -1.93 1.37 2.57 0.00", "O -2.10 0.78 -0.01 0.00", "O 0.85 1.40 -0.16 0.00", "O 0.25 -1.46 -0.46 0.00", "O 2.93 -0.95 -0.44 0.00", "O 2.89 0.96 -2.62 0.00", "O 0.62 -1.32 -3.12 0.00", "O 0.10 1.38 -2.74 0.00", "Y -3.31 0.00 3.90 0.00"]}, "spin_on_all_atoms_by_element": {"HSE06": {"Al": 0.01, "O": 0.38, "Y": 0.62, "Zr": 0.0}, "DD-PBE0": {"Al": 0.01, "O": 0.38, "Y": 0.62, "Zr": 0.0}, "r²SCAN": {"Al": 0.01, "O": 0.38, "Y": 0.61, "Zr": 0.0}, "PBEsol": {"Al": 0.01, "O": 0.39, "Y": 0.6, "Zr": 0.0}}, "isotopes": {"²⁷Al": {"I": "5/2", "γ/2π_MHz/T": 11.103, "Q_barn": 0.1466, "natural_abundance_percent": 100.0, "tests_on_radicals": {"with s-like spin": {"all_electron_a_in_HSE06_MHz": 640, "VASP's_error_percent": {"HSE06": -1, "r²SCAN": -5, "PBEsol": 0}}, "with pure p spin": {"all_electron_a_in_HSE06_MHz": -118, "VASP's_error_percent": {"HSE06": 4, "r²SCAN": 11, "PBEsol": -4}}, "VASP's_error_in_b_in_HSE06_percent": 0}}, "⁹¹Zr": {"I": "5/2", "γ/2π_MHz/T": -3.975, "Q_barn": -0.176, "natural_abundance_percent": 11.22, "tests_on_radicals": {"with pure d spin": {"all_electron_a_in_HSE06_MHz": 241, "VASP's_error_percent": {"HSE06": 16, "r²SCAN": 58}}, "with s-like spin": {"all_electron_a_in_HSE06_MHz": -255, "VASP's_error_percent": {"HSE06": -12, "r²SCAN": -9, "PBEsol": -10}}, "VASP's_error_in_b_in_HSE06_percent": 0}}, "⁸⁹Y": {"I": "1/2", "γ/2π_MHz/T": -2.095, "natural_abundance_percent": 100.0, "tests_on_radicals": {"with pure d spin": "none", "with s-like spin": {"all_electron_a_in_HSE06_MHz": -782, "VASP's_error_percent": {"HSE06": 3, "r²SCAN": 4, "PBEsol": 3}}, "VASP's_error_in_b_in_HSE06_percent": 8}}, "¹⁷O": {"I": "5/2", "γ/2π_MHz/T": -5.774, "Q_barn": -0.0256, "natural_abundance_percent": 0.038, "tests_on_radicals": {"with s-like spin": {"all_electron_a_in_HSE06_MHz": -275, "VASP's_error_percent": {"HSE06": 3, "r²SCAN": 15, "PBEsol": 6}}, "with pure p spin": {"all_electron_a_in_HSE06_MHz": -58.8, "VASP's_error_percent": {"HSE06": 5, "r²SCAN": 69, "PBEsol": 19}}, "VASP's_error_in_b_in_HSE06_percent": 2}}}, "about_the_shells": "No symmetry was imposed on the runs. The approximate point group has those of the crystal's operations that keep the nearby atoms within 0.07 Å (0.2 Å in a flexible network, if its bonds match), and the main spins and their couplings within 15%, in HSE06 or on a mesh if one was run. Spins and tensors are averaged over it, since the supercell and its k-point often have less symmetry than the defect. Where they split like nuclei by more than that, the group found is too low. A shell is the nuclei of one element that lie about as far from the defect's middle and whose principal values match within about 5% of the largest, by symmetry or by chance. Its values are their mean, and its place, neighbours and axis are those of one of them. Only the defect's own atoms, those with the most spin and the most strongly coupled are given, and none that lies nearly as close to the defect's image in the next cell. The values are for one frozen structure, whose spin can be gathered on fewer atoms than ESR finds. A real centre that hops or tunnels between like distortions shows their average, and one on another of the host's sites may differ.", "approximate_point_group": "C1", "shells": [{"nucleus": "²⁷Al", "count": 1, "role": "the defect's own", "place_Å": "-1.33 0.01 1.50", "from_the_nearest_atom_with_the_most_spin_Å": 3.26, "neighbours": "4 O at 1.82 to 1.86 Å", "spin_on_each_atom": {"HSE06": 0.008, "DD-PBE0": 0.008, "r²SCAN": 0.009, "PBEsol": 0.012}, "spin_in_its_sphere_in_HSE06": {"s": 0.004, "p": 0.001}, "isotropic_a_MHz": {"HSE06": 35.5, "DD-PBE0": 34.0, "r²SCAN": 39.0, "PBEsol": 55.1}, "axial_b_MHz": {"HSE06": 0.51, "DD-PBE0": 0.51, "r²SCAN": 0.53, "PBEsol": 0.5}, "principal_values_in_HSE06_MHz": [36.5, 35.2, 34.8], "axis_of_b_in_HSE06": "0.96 -0.27 -0.05", "quadrupole_coupling_eQVzz/h_MHz": {"HSE06": -10.6, "DD-PBE0": -10.6, "r²SCAN": -10.0, "PBEsol": -10.1}, "η_in_HSE06": 0.25}, {"nucleus": "⁹¹Zr", "count": 1, "role": "the defect's own", "place_Å": "1.33 -0.01 -1.50", "from_the_nearest_atom_with_the_most_spin_Å": 6.01, "neighbours": "6 O at 2.01 to 2.23 Å", "spin_on_each_atom": {"HSE06": 0.0, "DD-PBE0": 0.0, "r²SCAN": 0.0, "PBEsol": 0.001}, "isotropic_a_MHz": {"HSE06": -0.22, "DD-PBE0": -0.19, "r²SCAN": -0.31, "PBEsol": -1.02}, "axial_b_MHz": {"HSE06": -0.03, "DD-PBE0": -0.03, "r²SCAN": -0.03, "PBEsol": -0.03}, "principal_values_in_HSE06_MHz": [-0.27, -0.19, -0.18], "quadrupole_coupling_eQVzz/h_MHz": {"HSE06": 29.8, "DD-PBE0": 29.9, "r²SCAN": 29.3, "PBEsol": 28.6}, "η_in_HSE06": 0.95}, {"nucleus": "⁸⁹Y", "count": 1, "role": "the one with the most spin in HSE06", "place_Å": "-0.88 -2.54 3.49", "neighbours": "6 O at 2.24 to 2.42 Å", "spin_on_each_atom": {"HSE06": 0.199, "DD-PBE0": 0.2, "r²SCAN": 0.194, "PBEsol": 0.176}, "spin_in_its_sphere_in_HSE06": {"s": 0.011, "p": 0.033, "d": 0.082, "f": 0.004}, "isotropic_a_MHz": {"HSE06": -50.1, "DD-PBE0": -50.4, "r²SCAN": -47.9, "PBEsol": -49.0}, "axial_b_MHz": {"HSE06": -4.33, "DD-PBE0": -4.41, "r²SCAN": -4.62, "PBEsol": -3.79}, "principal_values_in_HSE06_MHz": [-58.7, -46.5, -45.0], "axis_of_b_in_HSE06": "0.76 0.50 0.42"}, {"nucleus": "⁸⁹Y", "count": 1, "place_Å": "1.94 -0.03 3.83", "from_the_nearest_atom_with_the_most_spin_Å": 3.79, "neighbours": "6 O at 2.22 to 2.46 Å", "spin_on_each_atom": {"HSE06": 0.186, "DD-PBE0": 0.186, "r²SCAN": 0.182, "PBEsol": 0.165}, "spin_in_its_sphere_in_HSE06": {"s": 0.01, "p": 0.032, "d": 0.078, "f": 0.004}, "isotropic_a_MHz": {"HSE06": -44.4, "DD-PBE0": -44.7, "r²SCAN": -43.1, "PBEsol": -44.7}, "axial_b_MHz": {"HSE06": -4.24, "DD-PBE0": -4.32, "r²SCAN": -4.57, "PBEsol": -3.75}, "principal_values_in_HSE06_MHz": [-52.9, -40.8, -39.5], "axis_of_b_in_HSE06": "0.54 0.78 -0.32"}, {"nucleus": "¹⁷O", "count": 1, "place_Å": "0.16 -0.72 2.28", "from_the_nearest_atom_with_the_most_spin_Å": 2.42, "neighbours": "1 Al at 1.83 Å and 3 Y at 2.40 to 2.46 Å", "spin_on_each_atom": {"HSE06": 0.047, "DD-PBE0": 0.047, "r²SCAN": 0.045, "PBEsol": 0.041}, "spin_in_its_sphere_in_HSE06": {"s": 0.002, "p": 0.006}, "isotropic_a_MHz": {"HSE06": -21.2, "DD-PBE0": -21.4, "r²SCAN": -22.9, "PBEsol": -22.2}, "core's_part_of_a_in_HSE06_MHz": 0.63, "axial_b_MHz": {"HSE06": -1.87, "DD-PBE0": -1.97, "r²SCAN": -2.09, "PBEsol": -1.16}, "principal_values_in_HSE06_MHz": [-24.9, -19.6, -19.1], "axis_of_b_in_HSE06": "0.12 -0.31 0.94", "quadrupole_coupling_eQVzz/h_MHz": {"HSE06": -2.32, "DD-PBE0": -2.31, "r²SCAN": -2.18, "PBEsol": -2.14}, "η_in_HSE06": 0.35}, {"nucleus": "⁸⁹Y", "count": 1, "place_Å": "1.62 -2.93 6.36", "from_the_nearest_atom_with_the_most_spin_Å": 3.84, "neighbours": "6 O at 2.24 to 2.39 Å", "spin_on_each_atom": {"HSE06": 0.114, "DD-PBE0": 0.115, "r²SCAN": 0.111, "PBEsol": 0.104}, "spin_in_its_sphere_in_HSE06": {"s": 0.004, "p": 0.016, "d": 0.051, "f": 0.004}, "isotropic_a_MHz": {"HSE06": -18.2, "DD-PBE0": -18.4, "r²SCAN": -15.6, "PBEsol": -19.6}, "axial_b_MHz": {"HSE06": -2.26, "DD-PBE0": -2.3, "r²SCAN": -2.4, "PBEsol": -2.01}, "principal_values_in_HSE06_MHz": [-22.7, -16.4, -15.4], "axis_of_b_in_HSE06": "0.48 -0.49 0.72"}, {"nucleus": "⁸⁹Y", "count": 1, "place_Å": "-0.90 -0.06 6.43", "from_the_nearest_atom_with_the_most_spin_Å": 3.85, "neighbours": "6 O at 2.26 to 2.34 Å", "spin_on_each_atom": {"HSE06": 0.086, "DD-PBE0": 0.085, "r²SCAN": 0.086, "PBEsol": 0.086}, "spin_in_its_sphere_in_HSE06": {"s": 0.005, "p": 0.009, "d": 0.044, "f": 0.002}, "isotropic_a_MHz": {"HSE06": -20.2, "DD-PBE0": -20.0, "r²SCAN": -18.5, "PBEsol": -26.5}, "axial_b_MHz": {"HSE06": -0.98, "DD-PBE0": -1.01, "r²SCAN": -0.94, "PBEsol": -0.9}, "principal_values_in_HSE06_MHz": [-22.2, -19.3, -19.2], "axis_of_b_in_HSE06": "-0.51 0.58 0.63"}, {"nucleus": "¹⁷O", "count": 1, "place_Å": "0.01 -3.91 5.07", "from_the_nearest_atom_with_the_most_spin_Å": 2.27, "neighbours": "4 Y at 2.23 to 2.29 Å", "spin_on_each_atom": {"HSE06": 0.065, "DD-PBE0": 0.066, "r²SCAN": 0.064, "PBEsol": 0.057}, "spin_in_its_sphere_in_HSE06": {"s": 0.002, "p": 0.014}, "isotropic_a_MHz": {"HSE06": -14.8, "DD-PBE0": -15.2, "r²SCAN": -16.9, "PBEsol": -12.6}, "core's_part_of_a_in_HSE06_MHz": 2.2, "axial_b_MHz": {"HSE06": -3.52, "DD-PBE0": -3.61, "r²SCAN": -3.89, "PBEsol": -2.84}, "principal_values_in_HSE06_MHz": [-21.8, -11.4, -11.1], "axis_of_b_in_HSE06": "0.36 0.92 -0.18", "quadrupole_coupling_eQVzz/h_MHz": {"HSE06": -0.79, "DD-PBE0": -0.8, "r²SCAN": -0.85, "PBEsol": -0.79}, "η_in_HSE06": 0.58}], "agreement_between_methods": {"about": "Each is against HSE06. The overlap is 1 − Σ|s − s′|/Σ(|s| + |s′|) over all atoms, and is 1 where their spins are the same. The counts and the mean are over the shells above that have a principal value of 5 MHz or more in HSE06, and the mean is of the changes' sizes, in the principal value whose axis lies nearest to that of HSE06's largest. DD-PBE0 has nearly HSE06's share of exact exchange in this host, so their agreement is little test.", "DD-PBE0": {"overlap_of_the_atoms'_spins": 0.99, "shells_with_the_same_sign_of_a": "7 of 7", "same_strongest_shell": true, "mean_change_in_the_largest_principal_value_percent": 2}, "r²SCAN": {"overlap_of_the_atoms'_spins": 0.98, "shells_with_the_same_sign_of_a": "7 of 7", "same_strongest_shell": true, "mean_change_in_the_largest_principal_value_percent": 8}, "PBEsol": {"overlap_of_the_atoms'_spins": 0.91, "shells_with_the_same_sign_of_a": "7 of 7", "same_strongest_shell": true, "mean_change_in_the_largest_principal_value_percent": 15}}, "host_crystal": {"space_group": "Ia-3", "primitive_cell_Å": ["5.3045 5.3045 5.3045", "5.3045 -5.3045 -5.3045", "-5.3045 5.3045 -5.3045"], "supercell_matrix": [[-1, 1, 0], [0, -1, 1], [1, 2, 1]], "nearest_image_Å": 15}, "run_times": ["a rough start in PBEsol or PBEsol+U, an HSE06 relaxation, and the couplings in HSE06 and then in the three other methods, in VASP (160 atoms): 6,761 s on 32 vCPUs (AMD EPYC)."]}